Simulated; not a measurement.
{"formula": "Zr5Ga2Ge", "space_group": "I4/mcm", "property": "electric field gradients and quadrupole couplings", "method": {"name": "r²SCAN", "program": "dft", "known_error": "In our tests on 74 crystals, none a known magnet or with a U, 83 quadrupole couplings lay typically 10% from the measured ones, but small ones can be far off, and in four salts with nearly degenerate d orbitals Fe's Mössbauer splittings were mostly 1.6 to 3 times too large."}, "notes": ["The gradients are for atoms at rest. Vzz is the tensor's principal value of largest size. A coupling is the size of eQVzz/h, for the isotope's tabulated quadrupole moment Q (Stone, IAEA, INDC(NDS)-0833, 2021). A site's number counts its element's sites in the structure's order.", "The gradients are those of the magnetic state, whose order, uneven filling of the orbitals or slight distortion can give a site a gradient or an asymmetry that the structure's symmetry forbids. Where it makes a site's atoms differ, the largest is given. An NQR line leaves out the hyperfine field of that order, which would split it.", "The remaining notes are on the crystal's structure and ground state.", "r²SCAN can give a metal moments that are too large, or that the real one lacks, and can choose the wrong order."], "caution": "Some of these results are doubtful; see the notes after them.", "values": {"sites": {"Zr1": {"Vzz_1e21_V_per_m2": 12.2, "asymmetry": 0.0, "isotope": "91Zr", "quadrupole_coupling_size_MHz": 52.1, "highest_NQR_line_MHz": 15.6}, "Zr2": {"Vzz_1e21_V_per_m2": -2.06, "asymmetry": 0.88, "isotope": "91Zr", "quadrupole_coupling_size_MHz": 8.76, "highest_NQR_line_MHz": 2.36}, "Ga": {"Vzz_1e21_V_per_m2": -4.52, "asymmetry": 0.79, "Vzz_axis": "at right angles to c", "isotope": "69Ga", "quadrupole_coupling_size_MHz": 18.7, "highest_NQR_line_MHz": 10.3}, "Ge": {"Vzz_1e21_V_per_m2": 2.08, "asymmetry": 0.0, "isotope": "73Ge", "quadrupole_coupling_size_MHz": 9.87, "highest_NQR_line_MHz": 1.65}}}, "structure": {"cell": {"a": 7.165, "c": 12.597}, "sites": [["Zr", "4c", 0, 0, 0], ["Zr", "16l", 0.1681, 0.6681, 0.1505], ["Ga", "8h", 0.3711, 0.8711, 0], ["Ge", "4a", 0, 0, 0.25]], "relaxed_in": "r²SCAN", "starting_structure": "a calculated one from the Alexandria database"}, "ground_state": {"method": "r²SCAN", "program": "dft", "energy_above_hull_meV_per_atom": 52, "magnetic_order": "ferromagnetic"}, "notes_on_the_results": {"notes": ["By Löwdin's projections, Ga's p orbital along the axis of Vzz holds 0.95 electrons, and the two across it 0.85 each on average. These counts move charge from anions to cations, so they compare only between sites with like neighbours, and to about 0.03 electron. In our tests an imbalance of under 0.2 electron followed the gradient poorly.", "At Zr1, Zr2 and Ge, a coarser mesh of k-points may change the gradient by up to a quarter, or by 0.04 × 10²¹ V/m² where it is small.", "Where the asymmetry is near 1, Vzz's sign and axis say little."]}, "run_times": {"this_property": ["r²SCAN single point with electric field gradients, 2 runs (16 atoms, spin-polarised): 30 s (288 k-points) and 88 s (600 k-points) on 16 vCPUs (Intel Xeon).", "r²SCAN single point (16 atoms, 288 k-points, spin-polarised): 40 s on 16 vCPUs (Intel Xeon).", "Together these used 42 vCPU-minutes."]}}